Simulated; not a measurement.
{"formula": "Sc2VMoO6", "space_group": "R3", "property": "spontaneous polarisation and its reversal", "method": {"name": "r²SCAN+U (U = 1 eV on V and 2.7 eV on Mo), with a search for a non-polar structure from which the Berry phase could be followed, at 0 K", "program": "Our DFT code, with our own scripts for that search", "known_error": "The search can miss a real ferroelectric, as in our tests it did NaNO₂, which reverses by turning its groups."}, "notes": ["The remaining notes are on the crystal's structure and ground state.", "In r²SCAN+U, our DFT code puts Mo₂O₃, of which our lists have no measured sample, 0.2 eV per Mo below a mixture of Mo and MoO₂, with the metal at its fitted energy. VASP, whose U acts on other orbitals, puts it 0.1 eV above. So the energy of a reaction in which trivalent Mo changes its valence is unsure by a few tenths of an eV per Mo, which can bear on the energy above the hull.", "The gap in r²SCAN+U may be too narrow, but a U on Mo or W can also open a gap in a crystal that is really a metal.", "r²SCAN+U can choose the wrong magnetic order, or give one to a crystal that really has none."], "values": {"spontaneous_polarisation_μC_per_cm2": null, "switching_barrier_upper_bound_meV_per_atom": null, "polar_well_depth_upper_bound_meV_per_atom": null, "ideal_switching_field_upper_bound_MV_per_cm": null}, "structure": {"cell": {"a": 5.271, "c": 14.189}, "sites": [["Sc", "3a", 0, 0, 0], ["Sc", "3a", 0, 0, 0.499], ["V", "3a", 0, 0, 0.7058], ["Mo", "3a", 0, 0, 0.2056], ["O", "9b", -0.002, 0.7056, 0.6094], ["O", "9b", 0.033, 0.3512, 0.7732]], "relaxed_in": "r²SCAN+U (U = 1 eV on V and 2.7 eV on Mo)", "starting_structure": "a calculated one from the Alexandria database"}, "ground_state": {"method": "r²SCAN+U", "program": "our DFT code", "energy_above_hull_meV_per_atom": 32, "magnetic_order": "antiferromagnetic"}, "notes_on_the_results": {"notes": ["No polarisation is given. It would be the change from a non-polar structure that lies halfway between the crystal and a copy with its whole polarisation reversed. No such structure was found in the crystal's own cell that the atoms could reach by moving directly, without colliding. A non-polar structure that leads to no such copy may still lie nearby. Each atom is taken straight to a nearby place of its kind in the reversed copy, so routes on which a group turns far, and most on which layers slide, aren't tried. Nor are those in which spins turn over, or electrons hop between atoms."]}}